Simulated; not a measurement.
{"property": "binding energies and charge levels of a defect pair", "host": "bulk 2H-WS₂", "formula": "WS2", "space_group": "P6_3/mmc", "defect": "Nb on a site of W next to an interstitial H", "symbol": "Nb_W–H_i", "method": "The defects' values and the gaps are calculated by DFT, and not measured. The main ones are the hybrid HSE06's, with r²SCAN's beside them where those were obtained. The program is the DFT code, a plane-wave PAW code, at 420 eV, with one mean-value k-point in each supercell. In every functional the cell is held at the measured lattice, and the host's sites and the distances between them are r²SCAN's. At each charge r²SCAN relaxed many starts in the small cell (sites, bonds made or broken, spins and random moves), and the best of those in the main cell. HSE06 then relaxed the best few at the charges that might be stable, with further starts where a carrier might settle on one atom. Charged cells have Kumagai and Oba's correction (Phys. Rev. B 89, 195205), by our own code, with the static permittivity. Band edges are the perfect crystal's in the same functional, a hybrid's from a coarse mesh plus r²SCAN's change to a fine one, and they aren't shifted to the measured gap. A hybrid's band edges have the atoms where its own relaxed perfect supercell has them. As a check of the size, r²SCAN's lowest structures were relaxed again in the large cell. There is no spin–orbit coupling, dispersion term or vibrational energy. Each run's spin is collinear and fixed. Open shells with no net spin were tried only on dangling bonds in a covalent crystal, or where some moments had turned over by themselves. Holes on separate anions were mostly tried only with parallel spins, so their net spin is undecided.", "known_error": "Against 60 measured levels of pairs, most of them in Si and none a deep one in an oxide, this method's HSE06 missed by 0.09 eV on average and by at most 0.42, so close levels or spins may be in the wrong order, and 14 of the 60 came out metastable or at or beyond a band's edge. Against 18 measured binding energies HSE06 missed by 0.21 eV on average and by at most 0.74, nearly always binding too strongly. Other functionals' values weren't checked against measurements. Levels in wide-gap oxides and nitrides are probably less sure, since they move with the share of exact exchange. The large cell moved about 95% of r²SCAN's levels and bindings by 0.09 eV or less, though it tends to move a layered host's further. Searching 61 defects again, with three times the random moves, found a lower state in HSE06 for 5 of them, by 0.2 to 0.5 eV, and at 7 of 183 stable charges.", "definitions": "The two parts are nearest neighbours of their kinds of site, and an interstitial lies beside its partner or on an atom beside it. A binding energy is the separate parts' energy less the pair's, so it's positive where they attract. At a fixed charge the parts share it in the cheapest way that their counted states allow, which may leave a hole (h⁺) or an electron (e⁻) to the crystal. At a given Fermi level each has its own stable charge, and electrons come and go at that level. A neutral defect is the lowest of its neutral state and its charged ones with their carriers given to the crystal, at the band's edge or self-trapped. Each charge has the lowest sites, shape and spin that were found for it, so a level may join states on unlike sites. Levels are thermodynamic. Stable charges, structures and unlabelled values are HSE06's. A level at or just beyond an edge is of a localised state, and may lie inside the real gap, above all where HSE06's is too narrow. Another functional's values are for the same charges, from its own valence band, and may lie outside its own gap. They're left out where no such state was obtained in it, or its lowest isn't counted. A state isn't counted if a carrier has over 30% of its weight spread on the far half of the atoms, so shallow, hydrogen-like levels are missing, and such a donor or acceptor shows as charged across the gap. Nor is one in which the host breaks down at an extreme charge, by joining its anions with more holes than the parts bring or by further atoms leaving their sites, though most that have a milder charge's shape do count, as do most pairs with v_O at +2. Such states weren't searched in full. A state's energy is its cell's less the perfect cell's, with its electrons exchanged at the valence band's top and no reservoir for its atoms. Its nearest atoms are in Å from its middle. An atom's moment is the spin in its share of the cell, which can be a neighbour's dangling bond's. A small v is a vacancy.", "notes_with_values_in_HSE06_unless_they_name_another_method": [], "band_gap_eV": {"HSE06": 1.52, "r2SCAN": 1.09}, "binding_energies": {"at_fixed_charge": [{"reaction": "Nb_W(-1) + H_i(+1) → Nb_W–H_i(0)", "binding_eV": {"HSE06": 0.8, "r2SCAN": 0.77, "r2SCAN_in_the_large_cell": 0.72}}], "by_fermi_level_in_HSE06": [{"fermi_level": "the valence band's top", "reaction": "Nb_W(-1) + H_i(+1) → Nb_W–H_i(0)", "binding_eV": {"HSE06": 0.8}}, {"fermi_level": "mid-gap", "reaction": "Nb_W(-1) + H_i(+1) → Nb_W–H_i(0)", "binding_eV": {"HSE06": 0.8}}, {"fermi_level": "the conduction band's bottom", "reaction": "Nb_W(-1) + H_i(-1) → Nb_W–H_i(0) + 2 e⁻", "binding_eV": {"HSE06": -0.09}}], "between_neutral_defects_in_HSE06": {"binding_eV": {"HSE06": 1.79}, "with_their_carriers_in_the_crystal": ["Nb_W(-1)"]}}, "stable_charges_in_HSE06": [0], "charge_transition_levels": [], "parts_alone": {"Nb_W": {"stable_charges_in_HSE06": [-1], "charge_transition_levels": []}, "H_i": {"stable_charges_in_HSE06": [1, 0, -1], "charge_transition_levels": [{"transition": "(+1/0)", "above_valence_band_eV": {"HSE06": 0.99, "r2SCAN": 0.81, "r2SCAN_in_the_large_cell": 0.83}, "below_conduction_band_in_HSE06_eV": 0.52}, {"transition": "(0/-1)", "above_valence_band_eV": {"HSE06": 1.15, "r2SCAN": 0.89, "r2SCAN_in_the_large_cell": 0.88}, "below_conduction_band_in_HSE06_eV": 0.37}]}}, "states": [{"method": "HSE06", "charge": 0, "stable_for_fermi_levels_eV": [0.0, 1.52], "net_spin_μB": 0, "structure": "One H lies between the sites, with 2 W at 1.84 Å and 1 Nb at 1.90 Å. One Nb lies on a 6-fold site of W, with 1 H at 1.90 Å and 6 S at 2.42 to 2.47 Å. Those two atoms are 1.90 Å apart.", "energy_eV": {"HSE06": 5814.963}, "of_which_Kumagai_Oba_correction_eV": 0, "nearest_atoms": ["H 0.00 0.95 0.00", "Nb 0.00 -0.95 0.00", "W -1.61 1.84 0.00", "W 1.61 1.84 0.00", "S 0.00 2.77 1.56", "S 0.00 2.77 -1.57", "S 0.00 -2.78 1.58", "S 0.00 -2.78 -1.58", "S 1.63 0.01 1.58", "S -1.63 0.01 1.58", "S 1.63 0.01 -1.58", "S -1.63 0.01 -1.58", "W 1.58 -3.65 0.00", "W -1.58 -3.66 0.00", "W 3.18 -0.92 0.00", "W -3.18 -0.92 0.00"], "next_state_found": {"method": "HSE06", "higher_by_eV": {"HSE06": 0.24}, "net_spin_μB": 0, "structure": "One H lies between the sites, with 1 S at 1.36 Å. One Nb lies on a 6-fold site of W, with 6 S at 2.41 to 2.45 Å. Those two atoms are 3.54 Å apart."}}, {"method": "HSE06", "charge": -1, "stable_for_fermi_levels_eV": null, "net_spin_μB": 1, "structure": "One H lies between the sites, with 1 S at 1.41 Å. One Nb lies on a 6-fold site of W, with 6 S at 2.43 to 2.46 Å and 1 H at 3.12 Å. Those two atoms are 3.12 Å apart. Its largest moments, in μB, are 0.50 on W, 0.16 on H and 0.12 on S.", "energy_eV": {"HSE06": 5816.737}, "of_which_Kumagai_Oba_correction_eV": 0.153}, {"method": "HSE06", "charge": -2, "stable_for_fermi_levels_eV": null, "net_spin_μB": 0, "structure": "One H lies between the sites, with 1 S at 1.45 Å. One Nb lies on a 6-fold site of W, with 6 S at 2.43 to 2.46 Å, 1 H at 3.11 Å and 1 W at 3.11 Å. Those two atoms are 3.11 Å apart.", "energy_eV": {"HSE06": 5818.342}, "of_which_Kumagai_Oba_correction_eV": 0.562}], "search": {"charges_tried": [-4, -3, -2, -1, 0, 1, 2], "r2SCAN_relaxations_in_the_small_cell": 368, "r2SCAN_relaxations_in_the_main_cell": 22, "HSE06_relaxations": 8}, "host_crystal": {"lattice": "measured (Schutte et al., Journal of Solid State Chemistry, 1987, doi:10.1016/0022-4596(87)90057-0), with the atoms relaxed in r²SCAN", "primitive_cell_Å": ["3.1530 0.0000 0.0000", "-1.5765 2.7306 0.0000", "0.0000 0.0000 12.3230"], "atoms_Å": ["W 0.0000 1.8204 3.0808", "W 1.5765 0.9102 9.2423", "S 0.0000 1.8204 7.6779", "S 1.5765 0.9102 4.6451", "S 1.5765 0.9102 1.5164", "S 0.0000 1.8204 10.8066"], "static_permittivity_in_r2SCAN_xx_yy_zz": [13.4, 13.4, 5.8], "supercells": {"small": {"atoms": 72, "nearest_image_Å": 10.9}, "main": {"atoms": 120, "nearest_image_Å": 12.6, "matrix": [[0, -4, 0], [1, 0, 1], [-5, -3, 0]], "k_point": [0.23, 0.27, 0.25]}, "large": {"atoms": 240, "nearest_image_Å": 17.6}}}, "run_times": ["search of many r²SCAN relaxations, four at a time, in the small cell, 11 runs (72 to 73 atoms): 679 to 2,507 s each on 16 vCPUs (AMD EPYC, Intel Xeon).", "r²SCAN relaxation, in the main cell, 23 runs: 48 to 187 s each on 8 vCPUs (AMD EPYC).", "HSE06 band edges, in the primitive cell (6 atoms): 13 s on 32 vCPUs (AMD EPYC).", "r²SCAN band edges, in the primitive cell, 2 runs (6 atoms): 6 to 11 s each on 32 vCPUs (AMD EPYC).", "HSE06 relaxation, in the main cell, 9 runs: 6 to 14 s each on one H100.", "r²SCAN relaxation, in the large cell, 2 runs: 4 to 5 s each on one H100.", "HSE06 band edges, in the primitive cell (6 atoms): 84 s on 16 vCPUs (Intel Xeon)."]}